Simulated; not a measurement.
{"formula": "CsCrVCl6", "space_group": "P312", "property": "refractive index and optical absorption", "method": {"name": "r²SCAN+U+rVV10 by independent particles, moved to HSE06's gap, without excitons, local fields, phonons or spin–orbit coupling", "program": "dft", "known_error": "We have no test on magnets, and in our tests on 54 other crystals with direct gaps over 1.2 eV, it missed the refractive index measured below the gap by 3% on average."}, "notes": ["In a magnet one shift for all transitions is crude, and those within an ion's own shell, which colour many such crystals, are missing.", "HSE06 can hold up moments and open a false gap in a compound that is really a metal, as many with one d electron or a mixed valence are.", "The onsets share the error of HSE06's gap. In our tests on 44 magnetic insulators of 3d metals, HSE06 missed the measured gap, mostly an edge of absorption, by 0.7 eV on average, and was usually too wide.", "The remaining notes are on the crystal's structure and ground state.", "In our tests on five chlorides and bromides, the gap in r²SCAN with a U was up to 1.5 eV too narrow.", "r²SCAN+U+rVV10 can choose the wrong magnetic order, or give one to a crystal that really has none."], "caution": "The crystal's structure or ground state is in some doubt; see the notes after the results.", "structure": {"cell": {"a": 6.255, "c": 7.824}, "sites": [["Cs", "1a", 0, 0, 0], ["Cr", "1d", "1/3", "2/3", 0.5], ["V", "1f", "2/3", "1/3", 0.5], ["Cl", "6l", 0.0136, 0.3682, 0.3261]], "relaxed_in": "r²SCAN+U+rVV10 (U = 1 eV on Cr and 1 eV on V)", "starting_structure": "a calculated one from the Alexandria database"}, "values": {"refractive_index_at_long_wavelengths": 1.79, "electronic_permittivity": 3.22, "refractive_index_at_589_nm": 2.48, "refractive_index_at_589_nm_by_polarisation": {"across c": 2.79, "along c": 1.75}, "birefringence_at_long_wavelengths": 0.088, "birefringence_at_589_nm": 1.038, "abbe_number": null, "onset_of_direct_absorption_at_1_per_μm_eV": 2.02, "onset_above_band_gap_eV": 0.03, "onset_of_direct_absorption_at_10_per_μm_eV": 2.08, "direct_absorption_at_589_nm_per_μm": 17, "efficiency_of_an_ideal_solar_cell_0.5_μm_thick_by_direct_absorption_percent": 8.0}, "ground_state": {"method": "r²SCAN+U+rVV10", "program": "dft", "energy_above_hull_meV_per_atom": 42, "magnetic_order": "ferromagnetic", "kind_of_order_is_decided_in_this_method": false}, "notes_on_the_results": {"notes": ["Every transition is moved up by 0.93 eV, which makes the least direct gap 2.02 eV, as in HSE06. The band gap in HSE06 is 2.00 eV, and without phonons nothing is absorbed between the two.", "The transition across r²SCAN+U+rVV10's least direct gap, at L, is forbidden or nearly so: its Kane energy 2|p|²/m is under 0.01 eV. No transition at that point up to 3.0 eV higher has a mean Kane energy of 1 eV. But absorption is strong just above that gap, so the transition across the least direct gap doesn't describe the edge.", "Up to 9 eV, the mean ε₂, smoothed by 0.1 eV, has 6 peaks, of which the lowest in energy and the most prominent are 2.4 at 2.1 eV, 1.5 at 5.1 eV, 3.0 at 6.4 eV and 2.8 at 8.1 eV.", "Light of 589 nm lies above the direct gap, so the index there is the real part of a complex one, which we haven't tested and which can change fast with the wavelength. The mean index doesn't rise from 656 nm to 486, where it is 2.03 and 1.65, so it has no Abbe number.", "Sunlight (AM1.5G) offers 14.7 mA/cm² above the band gap of 2.00 eV, of which a film 500 nm thick on a mirror, with no reflection at its front, absorbs 5.2. With only the radiative loss of a perfect absorber with that gap, a film's efficiency would be 8.0%.", "The remaining notes are on the crystal's structure and ground state.", "The magnetic order is undecided, since the lowest states are too close to rank with confidence."]}, "run_times": {"this_property": ["HSE06 single point with band energies (9 atoms, 24 k-points, bands at 2 k-points, spin-polarised): 51 s on 16 vCPUs (Intel Xeon).", "r²SCAN+U+rVV10 single point with independent-particle optics (9 atoms, 192 k-points, 100 bands, k·p interpolation between the k-points, spin-polarised): 58 s on 16 vCPUs (Intel Xeon).", "r²SCAN+U+rVV10 single point with independent-particle optics (9 atoms, 192 k-points, 1 k-point for the optics, 25 empty bands, spin-polarised): 41 s on 16 vCPUs (Intel Xeon).", "Together these used 40 vCPU-minutes."]}}